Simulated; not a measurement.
{"formula": "WS2", "space_group": "P6_3/mmc", "property": "point defect", "of": {"defect": "Sn on W's site"}, "method": {"name": "r²SCAN+rVV10 supercell at one k-point, searched from several starting structures in PBEsol, corrected for its size, and set against HSE06's band edges", "program": "VASP 6.6.1, with our DFT code for the band edges and the permittivity, and pydefect 0.10.1 for the correction", "known_error": "This sort of defect wasn't checked systematically, but donors' levels deeper than 0.1 eV were 0.4 eV from measured ones on average, and anion vacancies' 0.6 eV; formation energies were 0.5 eV off for Schottky and Frenkel pairs, nearly all in halides, and a like calculation of neutral oxygen vacancies was 0.8 eV off."}, "notes": ["Charges from +2 to −2 were calculated, in a supercell of 54 atoms whose images lie 9.5 Å apart. There, at one mean-value k-point, away from Γ, VASP relaxed 21 defect structures with PBEsol, and then, with r²SCAN+rVV10, the best at each charge that the defect held. A relaxation stops, often at its first step in the second functional, once it is predicted to gain under 4 meV more in the first or 8 meV in the second, and that gain is counted. One that runs out of steps may have up to 50 meV left. The size correction (after Kumagai and Oba) uses a static permittivity of 5.4 to 13.3 by axis.", "Each charge's spin was chosen at a k-point that splits degenerate levels, and in PBEsol unless another came close there, so a higher one may be the true one. An electron that might trap itself beside it wasn't sought. Only the nearest neighbours are listed, so longer bonds may be left out.", "The remaining notes are on the crystal's structure and ground state.", "The gap in r²SCAN+rVV10 is typically 20 to 30% too narrow, by our tests."], "caution": "Some of these results are doubtful; see the notes after them.", "structure": {"cell": {"a": 3.17, "c": 12.492}, "sites": [["W", "2c", "1/3", "2/3", 0.25], ["S", "4f", "1/3", "2/3", 0.6249]], "relaxed_in": "r²SCAN+rVV10", "starting_structure": "a measured one from the Crystallography Open Database"}, "values": {"stable_charges": null, "transition_levels": null, "formation_energy_with_fermi_level_at_valence_band_top_eV": null, "formation_energy_with_fermi_level_in_mid_gap_eV": null}, "ground_state": {"method": "r²SCAN+rVV10", "program": "our DFT code", "energy_above_hull_meV_per_atom": 0, "magnetic_order": "none"}, "notes_on_the_results": {"notes": ["The band edges are HSE06's, by our DFT code, 1.6 eV apart. Aligned by the mean electrostatic potential, HSE06's valence-band top lies 0.23 eV below r²SCAN+rVV10's, and its conduction-band bottom 0.20 eV above r²SCAN+rVV10's, whose gap is 1.15 eV with the supercell's settings. These values leave out spin–orbit coupling, which narrows the ground state's gap by 0.05 eV. Unless it is said below, a deep level stays put while those edges move, so its depth changes by that edge's shift.", "The defect's levels aren't settled, since not every starting structure settled in the search for a distortion that traps a hole there.", "What follows is what came out all the same, and none of it is settled. As the Fermi level rises through the gap, the defect's charge goes from 0 to −1, then −2. (0/−1) lies 0.55 eV above the valence-band top and 1.03 eV below the conduction-band bottom. (−1/−2) lies 1.20 eV above the valence-band top and 0.37 eV below the conduction-band bottom.", "At a charge of 0, it has 6 S at 2.50 to 2.56 Å, where W had 6 S at 2.41 Å. At a charge of −1, with one unpaired electron and 77% of the atoms' spin on four W, it has 6 S at 2.50 to 2.54 Å, where W had 6 S at 2.41 Å. At a charge of −2, it has 6 S at 2.51 Å, where W had 6 S at 2.41 Å.", "Formation energy, not settled: 3.81 eV with the Fermi level in mid-gap (4.05 eV at the valence-band top and 2.65 eV at the conduction-band bottom), under the conditions of growth that favour the defect most, with chemical potentials, counted from the elements at 0 K, of −1.56 eV for Sn and −2.75 eV for W, in equilibrium with solid SnS₂ from the Materials Project.", "At a charge of 0 the defect can capture an electron from the conduction-band bottom, which frees 1.03 eV. Its luminescence isn't settled, since its levels aren't, so these numbers are only for information. The atoms then move, by 0.8 amu^½ Å in mass-weighted distance, and give 0.03 eV to phonons, so the emission peaks at 1.00 eV. They relax too little within the cell for the phonons' energy to be told from noise, but by a classical estimate the band is 0.09 eV wide at half its height at 300 K. As it came, that energy is 31 meV, for a Huang–Rhys factor of 0.9, which is only for information. The two states' parabolas cross 8.4 eV up, which is the classical barrier to capture without light. Any error in HSE06's gap passes into these energies.", "The spin isn't settled, since with two unpaired electrons the charge of 0 lies only about 0.08 eV higher than with none. Not every starting structure settled in the search for a distortion that traps a hole at a charge of 0, so a lower state at a charge of +1 may have been missed.", "No functional gave this defect settled charges or levels, so there are none to compare. The defect wasn't calculated in DD-RSH-CAM.", "Across a series of dopants on W's site in this crystal, r²SCAN+rVV10, HSE06 and DD-RSH-CAM agree on the trend of the levels that all three give as values. Among 7 dopants, 22 pairs of those levels have the same charges and lie at least 5% of the gap apart in some functional, and all three put 22 of these pairs in the same order. That leaves out any level that one of them doesn't settle, on which they may agree less. On whether a dopant can turn positive, negative, both or neither anywhere in the gap, they agree for 7 of the 7 whose stable charges all three give."]}, "run_times": {"this_property": ["Our DFT code, r²SCAN single point, 2 runs (6 atoms): 5 s (98 k-points) and 5 s (432 k-points) on 4 vCPUs (AMD EPYC).", "Our DFT code, r²SCAN single point with band energies, 4 runs (6 atoms): from 4 s (98 k-points, bands at 7 k-points) to 5 s (98 k-points, bands at 21 k-points) on 4 vCPUs (AMD EPYC), summing to 18 s.", "Our DFT code, HSE06 single point with band energies (6 atoms, 243 k-points, bands at 4 k-points): 33 s on 16 vCPUs (AMD EPYC).", "Our DFT code, r²SCAN DFPT Γ-point phonons, permittivity and Born charges with their ground state (6 atoms, 243 k-points, further k-points of its own for the field's response): 18 s on 16 vCPUs (AMD EPYC).", "pydefect, finite-size charge corrections, 27 runs: 2 to 3 s each on 4 vCPUs (Intel Xeon), summing to 56 s.", "Its runs, timed or not, include those on the perfect crystal, and any on an element, but not those behind its hull of competing phases."]}}